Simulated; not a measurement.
{"formula": "Ca2MgSn3Te6", "space_group": "C2/m", "property": "lattice thermal conductivity", "of": {"temperature_K": 300}, "method": {"name": "the phonons' Boltzmann equation with three-phonon, four-phonon and isotope scattering, and wave-like tunnelling between branches, on forces from r²SCAN+rVV10", "program": "The DFT code, phono3py 4.13 and FourPhonon 1.3, with our own scripts for the force constants", "known_error": "In our tests near 300 K, some in PBEsol, crystals that were too anharmonic for this method or had imaginary modes came out at 0.3 to 4 times the measured value."}, "notes": ["Ca and Mg are ordered here on sites with like surroundings, over which a real sample may mix them at random. The conductivity is the ordered model's. Scattering by disorder is left out, so the disordered alloy's may be several times lower, above all where it mixes unlike masses.", "An element's sites are numbered in the order in which the structure lists them.", "Wavevectors q are in the reciprocal axes of the conventional cell.", "The values leave out spin–orbit coupling.", "The remaining notes are on the crystal's structure and ground state.", "Without spin–orbit coupling, a narrow gap in r²SCAN+rVV10 of a compound of Sb, Te, Hg or Tl can be too wide as well as too narrow."], "caution": "Some of these results are doubtful; see the notes after them.", "structure": {"cell": {"a": 19.424, "b": 4.456, "c": 8.95, "beta": 103.52}, "sites": [["Ca", "4i", 0.3347, 0, 0.6676], ["Mg", "2a", 0, 0, 0], ["Sn", "2c", 0, 0, 0.5], ["Sn", "4i", 0.3343, 0, 0.164], ["Te", "4i", 0.1578, 0, 0.0803], ["Te", "4i", 0.1671, 0, 0.5829], ["Te", "4i", 0.4977, 0, 0.2364]], "relaxed_in": "r²SCAN+rVV10", "starting_structure": "a calculated one from the Alexandria database"}, "values": {"conductivity_W_per_m_K": null}, "ground_state": {"method": "r²SCAN+rVV10", "program": "dft", "energy_above_hull_meV_per_atom": 62, "magnetic_order": "none"}, "notes_on_the_results": {"notes": ["The conductivity isn't settled, since at 300 K the calculated widths of its phonons are on average 10.4% of their frequencies, and we trust this perturbation theory only up to 8%. Without four-phonon scattering, whose calculated rates are unsure once they are so high, the mean width would be 6.8%. The fitted force constants give no imaginary phonon.", "The solution itself came to 1.01 W/(m K), as a mean over directions. That and the figures below may be far off, and count as no values. In our tests, crystals that were too anharmonic mostly came out at 0.4 to 0.9 times their measured conductivities, but CuI at 4 times. The force constants were fitted to the forces in 118 randomly displaced supercells, with Born charges found by perturbation theory with r²SCAN.", "By direction, the solution came to 1.04 W/(m K) along a, 1.00 along b and 0.95 along c, and its principal values are 0.91, 1.00 and 1.11. The lowest lies 24° from c.", "The heat capacity is 1.29 MJ/(m³ K). In displacements as large as classical thermal motion's, the cubic forces are 25% of the harmonic ones. The strongest bonds set that figure, which says little of a loosely held atom. Over all the modes, most of which carry little heat, the phonons' widths are on average 10.4% of their frequencies, and would be 6.8% without four-phonon scattering. Four-phonon collisions make 19% of the scattering of those that carry the heat.", "Half of the heat is carried by phonons below 27 cm⁻¹, and nine tenths below 87, in a spectrum that reaches 224. Half is carried by free paths of over 17 nm, in modes that hold 0.67% of the heat capacity. Half is carried by phonons that are faster than 1.7 km/s, and half by those that live longer than 7.5 ps. These medians follow whichever modes still carry the heat, so more scattering can raise them.", "By frequency, in steps of 20 cm⁻¹ from zero, the shares of the heat are 37, 33, 10, 8, 7 and 3%, with 3% above 120. By branch, counted from the lowest at each wavevector, the first 6 carry 43, 21, 8, 1, 1 and 1%, and the other 30 together 25%.", "These are the 8 modes with the largest shares of the heat on this mesh of 630 wavevectors, each with its number of equivalent wavevectors, its frequency, speed and lifetime, and their joint share: branch 2 at q = (1/3, 0, 0), ×2, 10 cm⁻¹, 1.7 km/s, 190 ps, 5.2%; branch 1 at q = (0, 1/15, 0), ×2, 8 cm⁻¹, 1.7 km/s, 220 ps, 5.0%; branch 1 at q = (1/3, 0, 0), ×2, 10 cm⁻¹, 1.6 km/s, 170 ps, 4.2%; branch 1 at q = (0, 1/15, 1/7), ×4, 13 cm⁻¹, 1.7 km/s, 94 ps, 4.0%; branch 1 at q = (1/3, 1/15, −1/7), ×4, 15 cm⁻¹, 1.7 km/s, 68 ps, 3.0%; branch 1 at q = (0, 0, 1/7), ×2, 11 cm⁻¹, 2.5 km/s, 55 ps, 3.0%; branch 2 at q = (0, 1/15, 1/7), ×4, 13 cm⁻¹, 2.1 km/s, 36 ps, 2.5%; branch 1 at q = (1/3, 1/15, 1/7), ×4, 18 cm⁻¹, 1.7 km/s, 52 ps, 1.8%. The modes nearest Γ also stand for the longer waves that the mesh misses, so their shares, and those of the lowest frequencies, depend on the mesh. The four-phonon rates are sampled at random, so the lifetime and share of a mode that is scattered mostly that way can be far off.", "It would be 25% higher without four-phonon scattering, the same with one isotope of each element, and the same by relaxation times, which treat every collision as resisting the flow. Tunnelling between modes gives 29% of it, or 0.29 W/(m K), which is left out of the shares of the heat above. Our own correction for the longest sound waves, which phono3py's mesh samples poorly, gives 10% of the conductivity. In grains of 100 nm, whose walls scatter every phonon, it is 0.80 W/(m K), or 79% as much. That includes 0.29 W/(m K) of tunnelling, which was calculated again with the walls' scattering added to the modes' widths. Of the heat in those grains, tunnelling aside, half is carried below 35 cm⁻¹ and nine tenths below 94, and the lowest three branches carry 60%. With tunnelling, the conductivity within such a grain is 0.76 W/(m K) along a, 0.82 along b and 0.80 along c. Tunnelling isn't calculated again for the mean values without four-phonon scattering and with one isotope of each element, but is held at 0.29 W/(m K).", "By the fitted force constants, the lowest optical mode at Γ is 35 cm⁻¹, moving the atoms mostly along b, with 83% of its kinetic energy on Sn (77% on Sn1) and 10% on Te; and the lowest mode of the waves that double the cell, at the zone-boundary point q = (1, 0, 0), is 25 cm⁻¹, moving the atoms mostly along b, with 59% of its kinetic energy on Te (34% on Te3 and 13% on Te1) and 34% on Sn (24% on Sn1 and 10% on Sn2). Under 40 cm⁻¹ the fit can be off by tens of cm⁻¹, and can hide a weak instability. A mode can be low because its atoms are heavy, so these shares needn't show which atom is held most loosely.", "At 300 K its phonons are strongly damped. Heat then also shifts their frequencies, which is left out, and can change the value by a third or more.", "A separate calculation of its harmonic spectrum, by frozen waves, found no imaginary mode at its own wavevectors."]}, "run_times": {"this_property": ["Drawing of randomly displaced supercells: 1 s on 4 vCPUs (Intel Xeon).", "r²SCAN+rVV10 single point, 122 runs: from 7 s (48 atoms, 4 k-points) to 56 s (60 atoms, 2×2×2 k-mesh) on 16 vCPUs, summing to 34 min.", "r²SCAN DFPT permittivity and Born charges with their ground state (12 atoms, 80 k-points, further k-points of its own for the field's response): 2.7 min on 16 vCPUs (AMD EPYC).", "phono3py and FourPhonon, phonon Boltzmann transport with three-phonon scattering and randomly sampled four-phonon processes, after a fit of force constants to given forces (12 atoms, 630 three-phonon q-points): 5.3 min on 16 vCPUs (AMD EPYC).", "Together these used 11 vCPU-hours."]}}